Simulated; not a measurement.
{"series": "The ions of Rh(C5Me5)(C2H4)ₙ, in the gas", "what_changes": "the number of C2H4 ligands, n", "about": "These values are gathered from the members' own records, and the series may have further members that aren't given here. A pair of members is compared in the methods that have both. The methods disagree on it if two put it in opposite orders, each by more than any stated margin, and it's otherwise too close to tell if one is within that margin. Signs are counted likewise. A percentage is null where the mean size is within the margin. Agreement between methods doesn't show that they're right.", "quantities": [{"quantity": "the vertical ionisation energy, in eV", "methods_and_checks": ["Single points in PySCF, in a triple-zeta basis with diffuse functions (quadruple zeta for CCSD(T)), on ωB97X-D3(BJ) structures, with a shared spin–orbit shift and, unless the value is vertical, zero-point energy. A member may never have been made. The check that follows covers only the members that are marked as within it. On 24 measured vertical ionisation energies of transition metals' compounds (d⁰ and d¹⁰ halides and oxides, metallocenes and two carbonyls), ωB97M-V is off by a mean of 0.22 eV (2.3%), which passes the limit of 5% that was set beforehand, as do its trends."], "members": [{"member": "Rh(C5Me5)", "note": "In the reference determinant of B2GP-PLYP-D3(BJ), Rh(C5Me5)⁺ at the neutral's structure is a mixture of spins (⟨S²⟩ is 1.09, against 0.75 for a pure doublet), which makes B2GP-PLYP-D3(BJ) less sure.", "ωB97M-V": 5.75, "PBE0-D3(BJ)": 5.7, "r²SCAN-D4": 5.6, "B2GP-PLYP-D3(BJ)": 5.8}, {"member": "Rh(C5Me5)(C2H4)", "ωB97M-V": 6.32, "PBE0-D3(BJ)": 6.18, "r²SCAN-D4": 6.09, "B2GP-PLYP-D3(BJ)": 6.28}], "agreement": {"margin": 0.05, "all methods": {"on_each_member's_sign": {"agree": 2, "disagree": 0}, "on_each_pair's_order": {"agree": 1, "disagree": 0}}, "PBE0-D3(BJ) against ωB97M-V": {"on_each_member's_sign": {"agree": 2, "disagree": 0}, "on_each_pair's_order": {"agree": 1, "disagree": 0}, "mean_difference": -0.095, "mean_absolute_difference_as_percent_of_the_mean_size": 1.6, "mean_absolute_difference_in_changes_between_members_as_percent_of_their_mean_size": 15.8}, "r²SCAN-D4 against ωB97M-V": {"on_each_member's_sign": {"agree": 2, "disagree": 0}, "on_each_pair's_order": {"agree": 1, "disagree": 0}, "mean_difference": -0.19, "mean_absolute_difference_as_percent_of_the_mean_size": 3.1, "mean_absolute_difference_in_changes_between_members_as_percent_of_their_mean_size": 14.0}, "B2GP-PLYP-D3(BJ) against ωB97M-V": {"on_each_member's_sign": {"agree": 2, "disagree": 0}, "on_each_pair's_order": {"agree": 1, "disagree": 0}, "mean_difference": 0.005, "mean_absolute_difference_as_percent_of_the_mean_size": 0.7, "mean_absolute_difference_in_changes_between_members_as_percent_of_their_mean_size": 15.8}}}, {"quantity": "the adiabatic ionisation energy, in eV", "methods_and_checks": ["Single points in PySCF, in a triple-zeta basis with diffuse functions (quadruple zeta for CCSD(T)), on ωB97X-D3(BJ) structures, with a shared spin–orbit shift and, unless the value is vertical, zero-point energy. A member may never have been made. Each ion has the lowest form that any start reached. Other isomers weren't searched for, and may lie lower. The check that follows covers only the members that are marked as within it. On 23 measured adiabatic ionisation energies of transition metals' compounds (small oxides, carbonyls, Cp compounds and three monofluorides), ωB97M-V is off by a mean of 0.22 eV (2.9%), which passes the limit of 5% that was set beforehand, as do its trends."], "members": [{"member": "Rh(C5Me5)", "ωB97M-V": 5.59, "PBE0-D3(BJ)": 5.51, "r²SCAN-D4": 5.43, "B2GP-PLYP-D3(BJ)": 5.42}, {"member": "Rh(C5Me5)(C2H4)", "ωB97M-V": 5.93, "PBE0-D3(BJ)": 5.85, "r²SCAN-D4": 5.82, "B2GP-PLYP-D3(BJ)": 5.98}], "agreement": {"margin": 0.05, "all methods": {"on_each_member's_sign": {"agree": 2, "disagree": 0}, "on_each_pair's_order": {"agree": 1, "disagree": 0}}, "PBE0-D3(BJ) against ωB97M-V": {"on_each_member's_sign": {"agree": 2, "disagree": 0}, "on_each_pair's_order": {"agree": 1, "disagree": 0}, "mean_difference": -0.08, "mean_absolute_difference_as_percent_of_the_mean_size": 1.4, "mean_absolute_difference_in_changes_between_members_as_percent_of_their_mean_size": 0.0}, "r²SCAN-D4 against ωB97M-V": {"on_each_member's_sign": {"agree": 2, "disagree": 0}, "on_each_pair's_order": {"agree": 1, "disagree": 0}, "mean_difference": -0.135, "mean_absolute_difference_as_percent_of_the_mean_size": 2.3, "mean_absolute_difference_in_changes_between_members_as_percent_of_their_mean_size": 14.7}, "B2GP-PLYP-D3(BJ) against ωB97M-V": {"on_each_member's_sign": {"agree": 2, "disagree": 0}, "on_each_pair's_order": {"agree": 1, "disagree": 0}, "mean_difference": -0.06, "mean_absolute_difference_as_percent_of_the_mean_size": 1.9, "mean_absolute_difference_in_changes_between_members_as_percent_of_their_mean_size": 64.7}}}, {"quantity": "the adiabatic electron affinity, in eV", "methods_and_checks": ["Single points in PySCF, in a triple-zeta basis with diffuse functions (quadruple zeta for CCSD(T)), on ωB97X-D3(BJ) structures, with a shared spin–orbit shift and, unless the value is vertical, zero-point energy. A member may never have been made. Each ion has the lowest form that any start reached. Other isomers weren't searched for, and may lie lower. The check that follows covers only the members that are marked as within it. On 36 measured adiabatic electron affinities of transition metals' compounds (mostly oxides and carbonyls, with only two halides), ωB97M-V is off by a mean of 0.20 eV (9.8%), which passes the limit of 12% that was set beforehand, as do its trends."], "members": [{"member": "Rh(C5Me5)", "ωB97M-V": 0.49, "PBE0-D3(BJ)": 0.6, "r²SCAN-D4": 0.76, "B2GP-PLYP-D3(BJ)": 0.59}, {"member": "Rh(C5Me5)(C2H4)", "ωB97M-V": 0.78, "PBE0-D3(BJ)": 0.74, "r²SCAN-D4": 0.79, "B2GP-PLYP-D3(BJ)": 0.64}], "agreement": {"margin": 0.05, "all methods": {"on_each_member's_sign": {"agree": 2, "disagree": 0}, "on_each_pair's_order": {"agree": 0, "disagree": 0, "too_close_to_tell": 1}}, "PBE0-D3(BJ) against ωB97M-V": {"on_each_member's_sign": {"agree": 2, "disagree": 0}, "on_each_pair's_order": {"agree": 1, "disagree": 0}, "mean_difference": 0.035, "mean_absolute_difference_as_percent_of_the_mean_size": 11.8, "mean_absolute_difference_in_changes_between_members_as_percent_of_their_mean_size": 51.7}, "r²SCAN-D4 against ωB97M-V": {"on_each_member's_sign": {"agree": 2, "disagree": 0}, "on_each_pair's_order": {"agree": 0, "disagree": 0, "too_close_to_tell": 1}, "mean_difference": 0.14, "mean_absolute_difference_as_percent_of_the_mean_size": 22.0, "mean_absolute_difference_in_changes_between_members_as_percent_of_their_mean_size": 89.7}, "B2GP-PLYP-D3(BJ) against ωB97M-V": {"on_each_member's_sign": {"agree": 2, "disagree": 0}, "on_each_pair's_order": {"agree": 0, "disagree": 0, "too_close_to_tell": 1}, "mean_difference": -0.02, "mean_absolute_difference_as_percent_of_the_mean_size": 18.9, "mean_absolute_difference_in_changes_between_members_as_percent_of_their_mean_size": 82.8}}}, {"quantity": "the peak of the total cross section for ionisation by electrons, in Å²", "methods_and_checks": ["The binary-encounter-Bethe (BEB) model, on PySCF's Hartree–Fock orbitals with its threshold moved to DFT's ionisation energy, or on G₀W₀'s levels from ωB97X-D3(BJ). Both have core potentials beyond Ne. On 1 measured peak cross section of a transition metal's compound, BEB on Hartree–Fock's levels is off by 0.30 Å² (2.0%), but that is too few to judge."], "members": [{"member": "Rh(C5Me5)", "BEB on Hartree–Fock's levels": 31.3, "BEB on G₀W₀'s levels": 37.1}, {"member": "Rh(C5Me5)(C2H4)", "BEB on Hartree–Fock's levels": 35.0, "BEB on G₀W₀'s levels": 41.7}], "agreement": {"BEB on G₀W₀'s levels against BEB on Hartree–Fock's levels": {"on_each_member's_sign": {"agree": 2, "disagree": 0}, "on_each_pair's_order": {"agree": 1, "disagree": 0}, "mean_difference": 6.25, "mean_absolute_difference_as_percent_of_the_mean_size": 18.9, "mean_absolute_difference_in_changes_between_members_as_percent_of_their_mean_size": 24.3}}}, {"quantity": "the mean static electronic polarisability, in Å³", "methods_and_checks": ["ωB97M-V without its VV10 term, in PySCF, with all electrons in x2c-TZVPPall and diffuse functions. The polarisability is the electronic part alone, from the dipole in small static fields. The check that follows covers only the members that are marked as within it. On 16 measured polarisabilities (of hydrides, halides, three metallocenes and OsO4), ωB97M-V is off by a mean of 0.31 Å³ (3.6%), which passes the limit of 6% that was set beforehand, as do its trends."], "members": [{"member": "Rh(C5Me5)", "ωB97M-V": 22.2}, {"member": "Rh(C5Me5)(C2H4)", "ωB97M-V": 26.1}]}]}